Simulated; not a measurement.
{"material": "amorphous Si₆₁Al₁₅Zr₁₃B₁₁ oxynitride with 45% N", "nominal_atomic_percent": {"Al": 5.94, "B": 4.35, "N": 27.19, "O": 33.23, "Si": 24.14, "Zr": 5.15}, "how_its_cells_were_made": "The learned potential PET-MAD-S 1.6 cooled 6 melts of about 98 atoms (starting temperature 3500 to 4400 K) at 97 to 120 K/ps, with its pressure corrected to DFT's, to 45% of their starting temperature, and then to 300 K in a few ps. VASP, in r²SCAN+rVV10 without spin, then relaxed each glass's atoms and volume at 0 K. Springs kept the hot anions from pairing. So fast a quench leaves more disorder than a real glass has, and the composition may really crystallise or unmix.", "cell": "Number 5 of 6. One cell's values scatter about the glass's.", "atoms_in_the_cell": {"Al": 6, "B": 4, "N": 26, "O": 32, "Si": 23, "Zr": 5}, "structure": {"method": "A learned potential's quench, last relaxed in r²SCAN+rVV10 by our DFT code.", "cubic_cell_side_angstrom": 10.482, "positions_angstrom": {"Al": [[2.22, 1.93, 0.86], [0.9, 0.01, 9.43], [3.27, 9.04, 6.16], [1.9, 9.37, 2.16], [4.03, 1.25, 2.64], [3.14, 4.49, 2.55]], "B": [[8.39, 7.52, 6.04], [1.27, 2.59, 8.84], [10.44, 1.0, 0.93], [3.77, 10.02, 8.69]], "N": [[0.24, 1.67, 8.97], [10.47, 3.96, 4.95], [1.2, 0.22, 0.88], [7.74, 9.59, 2.09], [7.51, 1.95, 3.18], [10.22, 9.9, 8.12], [9.3, 4.61, 2.36], [7.42, 8.75, 9.97], [3.1, 6.1, 8.28], [4.16, 8.84, 7.89], [2.91, 4.47, 4.39], [9.8, 7.82, 5.86], [0.24, 7.07, 8.35], [1.97, 7.77, 6.18], [8.02, 8.49, 7.14], [6.55, 5.07, 3.28], [6.04, 7.55, 3.26], [10.34, 5.13, 0.01], [6.59, 1.19, 0.56], [5.41, 0.13, 3.05], [9.19, 0.48, 0.48], [7.58, 6.58, 5.42], [2.26, 2.9, 9.81], [3.64, 8.65, 2.29], [4.16, 5.85, 1.8], [1.03, 9.06, 3.83]], "O": [[7.63, 9.27, 4.56], [8.48, 3.11, 0.08], [4.14, 3.46, 6.75], [9.73, 8.18, 0.73], [1.42, 4.85, 2.48], [0.38, 1.17, 4.23], [8.24, 6.24, 9.15], [8.8, 7.23, 3.03], [6.32, 10.4, 6.63], [9.7, 4.61, 7.83], [5.81, 7.09, 8.77], [3.9, 7.73, 10.32], [2.55, 10.33, 8.99], [2.38, 0.05, 5.82], [1.22, 5.33, 6.46], [0.58, 6.39, 4.06], [3.24, 2.8, 2.16], [4.99, 2.94, 9.59], [3.91, 1.01, 0.81], [8.82, 0.52, 6.14], [1.73, 7.47, 1.33], [7.81, 3.71, 4.99], [4.49, 8.81, 4.96], [2.59, 0.45, 3.2], [5.02, 5.6, 5.47], [8.07, 1.19, 8.63], [5.18, 3.09, 4.35], [1.55, 3.29, 7.63], [9.85, 2.42, 6.72], [4.9, 0.31, 9.06], [6.68, 6.36, 0.76], [0.2, 2.39, 1.25]], "Si": [[9.7, 3.8, 0.92], [8.6, 9.32, 0.63], [7.1, 7.08, 9.86], [4.12, 7.33, 8.78], [6.19, 6.26, 4.61], [6.71, 3.33, 3.82], [1.57, 0.1, 4.44], [3.38, 7.33, 1.33], [7.68, 8.37, 3.22], [9.86, 8.39, 7.54], [9.59, 1.07, 7.79], [7.7, 9.85, 6.04], [1.3, 4.84, 4.19], [6.85, 0.61, 2.27], [4.82, 9.02, 3.41], [5.09, 1.48, 10.28], [5.82, 6.11, 2.11], [1.68, 6.59, 7.38], [4.25, 4.13, 5.31], [9.79, 5.74, 8.99], [0.77, 7.83, 4.95], [0.26, 3.94, 6.74], [8.07, 1.58, 10.24]], "Zr": [[9.25, 2.11, 4.72], [8.91, 5.34, 4.15], [10.43, 6.48, 1.64], [6.3, 9.31, 8.3], [3.51, 3.92, 8.56]]}}, "density": {"method": "The volume that VASP's r²SCAN+rVV10 gave after the learned potential's quench.", "known_error": "It was 4% from the measured density (root mean square) in 45 oxide glasses and dense films.", "g_per_cm3": 3.15}, "thermal_conductivity": {"method": "Calculated by the harmonic theory of Allen and Feldman, in r²SCAN+rVV10 without spin, by our plane-wave PAW DFT code. That relaxed the cell's atoms again at its volume, to 0.003 eV/Å, and found its force constants by perturbation theory, at 500 eV and Γ. They were interpolated to 4×4×4 wavevectors, with the long-ranged forces of the Born charges. A mode's diffusivity sums its couplings to the others by the heat flux, and we gave that sum's delta function a Gaussian's standard deviation of 1.7 meV, which is four spacings of the lower half of the modes. The modes have Bose–Einstein statistics, and the structure is frozen at every temperature. Anharmonicity, the long free paths of sound waves, any electrons' heat and a film's interfaces are left out.", "known_error": "It usually reads low, and it failed its check on films. For about 55 bulk oxide glasses at room temperature, it gave a median 0.8 of the measured value, and 0.65 to 1.1 for eight in ten. About a quarter of those were measured as diffusivities, which we multiplied by our own heat capacities. For 19 oxide and nitride films the median was 0.8 too, but that range was 0.5 to 1.6, and it predicted the changes between one laboratory's films no better than assuming none. In–Zn and In–Ga–Zn oxides read 0.45 to 0.75, and no oxide of Hf or Zr could be checked. Other temperatures are nearly unchecked, and the cold values can be much lower still, as Si₃N₄'s was at 100 K.", "at_300_k_w_per_m_k": 0.943, "along_x_y_and_z_at_300_k_w_per_m_k": [0.962, 0.96, 0.907], "by_temperature_w_per_m_k": {"100 K": 0.397, "150 K": 0.595, "200 K": 0.744, "250 K": 0.857, "300 K": 0.943, "400 K": 1.06, "500 K": 1.13, "600 K": 1.18}}, "dielectric_response": {"method": "Perturbation theory in r²SCAN+rVV10 by our DFT code, on a shifted 2×2×2 mesh, with the ions' part from the harmonic modes at Γ. One soft mode can dominate that part in a cell.", "known_error": "These weren't themselves checked against measurements. In 356 oxide cells both constants were a median 2% above those of a method in VASP, whose static constant erred by about 25% against measured oxides. That one was 1.6 to 1.8 times too high for five of nine films with much La or Zr, and only 0.4 to 0.6 of the four highest measured constants, those of Nb₂O₅, SrTa₂O₆, LaLuO₃ and a bismuth borate.", "electronic_dielectric_constant": 3.46, "static_dielectric_constant": 8.02, "mean_born_charges_e": {"Al": 2.88, "B": 2.12, "N": -2.34, "O": -1.99, "Si": 3.33, "Zr": 4.43}}, "run_times": ["r²SCAN+rVV10 relaxation, perturbation theory with a field and Allen–Feldman sums in our DFT code (96 atoms): 344 s on 16 vCPUs (AMD EPYC)."]}